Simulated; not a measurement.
{"formula": "Ca9Fe2N8", "space_group": "C2/m", "property": "electric field gradients and quadrupole couplings", "method": {"name": "r²SCAN", "program": "dft", "known_error": "In our tests on 74 crystals, none a known magnet or with a U, 83 quadrupole couplings lay typically 10% from the measured ones, but small ones can be far off, and in four salts with nearly degenerate d orbitals Fe's Mössbauer splittings were mostly 1.6 to 3 times too large."}, "notes": ["The gradients are for atoms at rest. Vzz is the tensor's principal value of largest size. A coupling is the size of eQVzz/h, for the isotope's tabulated quadrupole moment Q (Stone, IAEA, INDC(NDS)-0833, 2021). A site's number counts its element's sites in the structure's order.", "The gradients are those of the magnetic state, whose order, uneven filling of the orbitals or slight distortion can give a site a gradient or an asymmetry that the structure's symmetry forbids. Where it makes a site's atoms differ, the largest is given. An NQR line leaves out the hyperfine field of that order, which would split it.", "The remaining notes are on the crystal's structure and ground state.", "r²SCAN can choose the wrong magnetic order, or give one to a crystal that really has none."], "caution": "Some of these results are doubtful; see the notes after them.", "structure": {"cell": {"a": 18.513, "b": 4.891, "c": 7.732, "beta": 111.42}, "sites": [["Ca", "2a", 0, 0, 0], ["Ca", "4i", 0.0866, 0, 0.485], ["Ca", "4i", 0.1732, 0, 0.9527], ["Ca", "4i", 0.3057, 0, 0.6795], ["Ca", "4i", 0.4616, 0, 0.2634], ["Fe", "4i", 0.308, 0, 0.3002], ["N", "4i", 0.0374, 0, 0.7467], ["N", "4i", 0.217, 0, 0.3151], ["N", "4i", 0.3177, 0, 0.0889], ["N", "4i", 0.3915, 0, 0.4983]], "relaxed_in": "r²SCAN", "starting_structure": "a calculated one from the Materials Project"}, "values": {"sites": {"Ca1": {"Vzz_1e21_V_per_m2": -15.0, "asymmetry": 0.19, "isotope": "43Ca", "quadrupole_coupling_size_MHz": 14.8, "highest_NQR_line_MHz": 3.16}, "Ca2": {"Vzz_1e21_V_per_m2": -2.73, "asymmetry": 0.96, "isotope": "43Ca", "quadrupole_coupling_size_MHz": 2.7, "highest_NQR_line_MHz": 0.521}, "Ca3": {"Vzz_1e21_V_per_m2": 6.15, "asymmetry": 0.53, "isotope": "43Ca", "quadrupole_coupling_size_MHz": 6.07, "highest_NQR_line_MHz": 1.26}, "Ca4": {"Vzz_1e21_V_per_m2": -3.91, "asymmetry": 0.8, "isotope": "43Ca", "quadrupole_coupling_size_MHz": 3.86, "highest_NQR_line_MHz": 0.771}, "Ca5": {"Vzz_1e21_V_per_m2": -6.56, "asymmetry": 0.66, "isotope": "43Ca", "quadrupole_coupling_size_MHz": 6.47, "highest_NQR_line_MHz": 1.32}, "Fe": {"Vzz_1e21_V_per_m2": -3.17, "asymmetry": 0.34}, "N1": {"Vzz_1e21_V_per_m2": -0.183, "asymmetry": 0.24, "Vzz_axis": "along c", "isotope": "14N", "quadrupole_coupling_size_MHz": 0.091, "highest_NQR_line_MHz": 0.073}, "N2": {"Vzz_1e21_V_per_m2": -1.51, "asymmetry": 0.46, "Vzz_axis": "along b", "isotope": "14N", "quadrupole_coupling_size_MHz": 0.746, "highest_NQR_line_MHz": 0.645}, "N3": {"Vzz_1e21_V_per_m2": 1.58, "asymmetry": 0.96, "Vzz_axis": "at 18° to its shortest bond (to Fe)", "isotope": "14N", "quadrupole_coupling_size_MHz": 0.783, "highest_NQR_line_MHz": 0.775}, "N4": {"Vzz_1e21_V_per_m2": -1.46, "asymmetry": 0.79, "Vzz_axis": "along b", "isotope": "14N", "quadrupole_coupling_size_MHz": 0.722, "highest_NQR_line_MHz": 0.684}}}, "ground_state": {"method": "r²SCAN", "program": "dft", "energy_above_hull_meV_per_atom": 61, "magnetic_order": "antiferromagnetic"}, "notes_on_the_results": {"notes": ["By Löwdin's projections, N2's p orbital along the axis of Vzz holds 1.48 electrons, and the two across it 1.39 each on average; N3's p orbital along the axis of Vzz holds 1.33 electrons, and the two across it 1.44 each on average; N4's p orbital along the axis of Vzz holds 1.48 electrons, and the two across it 1.38 each on average. These counts move charge from anions to cations, so they compare only between sites with like neighbours, and to about 0.03 electron. In our tests an imbalance of under 0.2 electron followed the gradient poorly.", "Where the asymmetry is near 1, Vzz's sign and axis say little.", "The remaining notes are on the crystal's structure and ground state.", "Calculated moments can open a gap as narrow as this crystal's in one that is really a metal, as r²SCAN's do in TaSe₂, though a real gap may also be wider."]}, "run_times": {"this_property": ["r²SCAN single point with electric field gradients (38 atoms, 60 k-points, spin-polarised): 71 s on 16 vCPUs (AMD EPYC).", "r²SCAN single point (38 atoms, 60 k-points, spin-polarised): 80 s on 16 vCPUs (AMD EPYC).", "Together these used 40 vCPU-minutes."]}}